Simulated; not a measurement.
{"formula": "Au8Al2Bi", "space_group": "C2/m", "property": "plasma frequency and Fermi velocity", "method": {"name": "r²SCAN", "program": "The DFT code and BoltzTraP2 26.3.1", "known_error": "In our tests on 28 metals, its plasma frequencies missed the measured ones by 13% in the median and were mostly too high, most of all in the magnets Fe and FeSn, at 1.7 and 2.6 times the measured."}, "notes": ["BoltzTraP2 interpolated the bands from 2240 irreducible k-points. The sums over the Fermi surface are at 300 K, without spin–orbit coupling. The plasma frequency is Drude's, unscreened. All electrons are taken to have one mean free path λ, which isn't calculated. Correlations that make electrons heavier are left out."], "structure": {"cell": {"a": 16.79, "b": 3.769, "c": 6.734, "beta": 107.44}, "sites": [["Au", "4i", 0.0987, 0, 0.455], ["Au", "4i", 0.18, 0, 0.9393], ["Au", "4i", 0.3229, 0, 0.7347], ["Au", "4i", 0.4468, 0, 0.286], ["Al", "4i", 0.2923, 0, 0.3297], ["Bi", "2a", 0, 0, 0]], "relaxed_in": "r²SCAN", "starting_structure": "a calculated one from the Alexandria database"}, "values": {"plasma_frequency_eV": 5.27, "rms_fermi_velocity_1e5_m_per_s": 8.5, "resistivity_times_mean_free_path_1e-16_ohm_m2": 16.1, "lowest_plasma_frequency_eV": 5.08, "highest_plasma_frequency_eV": 5.58, "resistivity_times_mean_free_path_along_best_axis_1e-16_ohm_m2": 15.0, "resistivity_times_mean_free_path_along_worst_axis_1e-16_ohm_m2": 17.2}, "ground_state": {"method": "r²SCAN", "program": "dft", "energy_above_hull_meV_per_atom": 52, "magnetic_order": "none"}, "notes_on_the_results": {"notes": ["The plasma frequency is 5.58 eV at 22° from [10−1], 5.14 along b and 5.08 at 25° from [101], with a root mean square of 5.27. On their own k-mesh, these sums have 0.27 states per eV and atom at the Fermi level.", "The resistivity times λ is 15.0 × 10⁻¹⁶ Ω m² at 27° from [10−1], 16.2 along b and 17.2 at 21° from [101], with a harmonic mean of 16.1."]}, "run_times": {"this_property": ["r²SCAN single point with band energies, 9 runs (11 atoms, 240 k-points): from 13 s (bands at 112 k-points) to 30 s (bands at 320 k-points) on 16 vCPUs (AMD EPYC), summing to 3.9 min.", "BoltzTraP2, band interpolation and Boltzmann transport, 4 runs (11 atoms, 5 bands): from 9 s (112 irreducible k-points) to 33 s (2,240 irreducible k-points) on 4 vCPUs (AMD EPYC), summing to 64 s.", "Together these used 66 vCPU-minutes."]}}